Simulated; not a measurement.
{"formula": "Sr5NbN5", "space_group": "Pbcm", "property": "barrier to an ion's migration", "of": {"ion": "Sr", "charge": 2, "mechanism": "interstitial", "path": "the easiest"}, "method": {"name": "HSE06 in a supercell, on paths from nudged elastic bands in the learned potential PET-MAD", "program": "The DFT code, with UPET 0.3.1 and ASE 3.30 for the paths", "known_error": "In our tests on 21 barriers of charged defects in insulators, nearly all of them vacancies, HSE06 missed the measured one by 0.16 eV on average and was too low in 17, where r²SCAN missed by 0.13 eV."}, "notes": ["The barrier is the least energy, above the lowest form of one isolated interstitial, at which the hops that were found join into an endless path. The energy to make the interstitial, its binding to other defects, and zero-point motion are left out.", "The potential's own figures, the hops' lengths and the size corrections come from structures that the learned potential PET-MAD relaxed and DFT didn't. The potential was trained on r²SCAN, and has no notion of charge.", "Each energy has its own size correction, for the strain between the defect and its periodic copies, which the potential finds in a cell of 264 atoms.", "HSE06 samples the supercell's whole zone with one special k-point.", "An element's sites are numbered in the order in which the structure lists them.", "The search follows a limited number of forms and hops, and can miss a lower path.", "Fixed settings of the search for hops, unless a run says otherwise: BFGS relaxes the defect's forms to 0.015 eV/Å or for 150 steps, whichever comes first. Each hop is first relaxed halfway along, in up to 5 of the roomiest ways past the atoms in between. Only hops that may bear on a barrier, and a few more, get a band, by one of those ways. Another way gets one only if its middle lies below that band's top, so a lower way can be missed. A band starts with 5 to 9 images between its ends, and has springs of 1 eV/Å² and the improved tangent. FIRE moves it to 0.3 eV/Å or for 25 steps, and then, with its top image climbing and looser limits for the others, to 0.04 eV/Å or for 80 steps. A band that passes a resting place is split there. A top image that hasn't settled is then moved on its own, by BFGS. A hop is given up if its ends relax to other places, if over 0.12 eV/Å is left on its top image, or if an atom jumps over 2.2 Å between images. In a larger cell BFGS relaxes each form and saddle to 0.01 eV/Å or for 110 steps, with a saddle kept from moving along its unstable mode, or along its band if none is found. It counts as lost there if its fastest atom's distance to one of its 4 nearest neighbours changes by over 0.3 Å. Any band still running 120 minutes into the search is stopped, and so is any relaxation at 180 minutes.", "Fixed settings of the denser bands in PET-MAD: up to 12 hops that still have no saddle, and may decide the easiest path or the barrier that was asked for, get such bands from two starts, and keep the lower. Those have 7 to 35 images between their ends, whatever number the run has set, and springs of 5 eV/Å². FIRE moves them whole for up to 250 steps, and only then do their top images climb, by BFGS. They are given up 220 minutes into the search, and in this potential the search's other two limits on time are 180 minutes longer than usual.", "Fixed settings of DFT's correction of a hop: it takes up to 10 quasi-Newton steps, which start from the potential's force constants and move no atom over 0.2 Å. They end once the next is predicted to change the energy by under 0.02 eV, or 0.06 after the last that is allowed, and that change is added. A saddle whose first forces reach 0.15 eV/Å (rms) is also tested by a step off it, if any step is left. HSE06 takes its own such steps after the semilocal functional's, from that one's geometry and force constants wherever it has settled the cell.", "The remaining notes are on the crystal's structure and ground state.", "The gap in r²SCAN is typically 20 to 30% too narrow, by our tests."], "structure": {"cell": {"a": 6.456, "b": 17.898, "c": 7.289}, "sites": [["Sr", "4c", 0.0412, 0.25, 0], ["Sr", "4d", 0.1855, 0.0805, 0.25], ["Sr", "4d", 0.495, 0.735, 0.25], ["Sr", "8e", 0.2913, 0.5753, 0.0065], ["Nb", "4d", 0.2783, 0.4069, 0.25], ["N", "4d", -0.0034, 0.4482, 0.25], ["N", "4d", 0.1423, 0.6761, 0.25], ["N", "4d", 0.4746, 0.489, 0.25], ["N", "8e", 0.352, 0.1539, 0.5317]], "relaxed_in": "r²SCAN", "starting_structure": "a measured one from the Crystallography Open Database"}, "values": {"barrier_eV": 0.16, "path_crosses_the_crystal": "along c", "hops_calculated_in_DFT": [{"between": "form A and form A", "atoms_move_in_step": false, "atoms_move_by_Å": [2.12, 1.4, 1.4], "saddle_above_the_lowest_form_eV": 0.16}], "energy_above_the_lowest_form_eV": {"form A": 0.0, "form C": 0.15, "form B": 0.18}, "neighbours_of_the_ion_that_moves_farthest": {"at_the_limiting_saddle": "3 N at 2.50 to 2.60 Å, 1 more N at 3.03 Å and 2 Nb at 3.34 to 3.85 Å", "nearest_other_atom_there": "Sr at 2.76 Å", "nearest_N_there_had_they_not_moved": "2.54 to 2.87 Å"}, "size_correction_in_the_barrier_eV": -0.05, "by_the_learned_potential_alone": {"barrier_eV": 0.11, "energies_along_the_limiting_hop_without_size_correction_eV": [0.0, 0.08, 0.16, 0.13, 0.09, 0.13, 0.15, 0.09, 0.0], "limiting_hop_bows_by_Å": 1.4}}, "ground_state": {"method": "r²SCAN", "program": "dft", "energy_above_hull_meV_per_atom": 0, "magnetic_order": "none"}, "notes_on_the_results": {"notes": ["The supercell has 88 atoms and repeats every 9.7 Å, with the crystal's lattice held. The interstitial is made by adding Sr²⁺, against a uniform background charge, so no polaron goes with it. The lattice is r²SCAN's, and HSE06's own could give another barrier. The potential has no notion of charge, so its own energies may be those of another charge.", "As the potential relaxes it, without DFT, the interstitial can rest in several forms. Form A is a pair of Sr atoms 2.80 Å apart, in place of one on a site of Sr1. Form B, which is 0.09 eV higher, is at (0.24, 0.83, 0.25), with 4 N at 2.51 to 2.88 Å, 2 Nb at 3.23 to 3.66 Å and 5 Sr at 2.84 to 3.21 Å. Form C, which is 0.10 eV higher, is at (0.20, 0.83, 0.15), with 4 N at 2.54 to 2.85 Å, 2 Nb at 3.48 to 3.63 Å, 3 Sr at 2.75 to 2.95 Å and 2 more Sr at 3.34 to 3.41 Å. Form D, which is 0.85 eV higher, is a pair of Sr atoms 2.91 Å apart, in place of one on a site of Sr4 (2 atoms of N have moved up to 1.6 Å).", "In the potential, and before any correction for the cell's size, the limiting hop has a resting place on the way, 0.07 eV below the saddle.", "For comparison, r²SCAN by the DFT code puts the limiting saddle 0.13 eV above the same form of the interstitial, with the same correction for the cell's size, where HSE06 has 0.16.", "On the interstitial as r²SCAN had relaxed it, HSE06 found forces of 0.18 eV/Å (rms), and took 1 step, which moved atoms by up to 0.03 Å. On the saddle as r²SCAN had relaxed it, HSE06 found forces of 0.18 eV/Å (rms), and took 1 step, which moved atoms by up to 0.04 Å.", "Of 120 candidate hops, the potential has a finished band for 59. The search dropped 13 of the 120 beforehand, for lying over about 5 eV halfway or for sliding to another resting place. With no correction for the cell's size, it has the limiting hop's top at 0.16 eV. The lowest hops that this calculation left to the potential are one from form A to form C, in which 2 atoms move together, by 1.40 and 1.16 Å, with its top at 0.14 eV; one from form C to form D, in which 3 atoms move together, by 3.15, 2.18 and 1.08 Å, at 0.90 eV; one from form B to form D, in which 3 atoms move together, by 3.15, 2.50 and 1.08 Å, at 0.90 eV. Those with no finished band include one from form C to form B, of 0.76 Å, whose roughly relaxed middle lies at 0.11 eV (though its saddle is probably over 0.15).", "In the supercell the potential has 0.16 eV for the saddle that limits its own easiest path, and on the same structures, with no atom moved, a second potential, PET-OMat, has 0.15 eV."]}, "run_times": {"this_property": ["HSE06 single point, 10 runs: from 26 s (44 atoms, 4 k-points) to 89 s (89 atoms, 1 k-point, charged cell) on 16 vCPUs, summing to 12 min.", "r²SCAN single point, 9 runs: from 18 s (44 atoms, 4 k-points) to 56 s (89 atoms, 1 k-point, charged cell) on 4 vCPUs, summing to 6.9 min.", "The learned potential PET-MAD, relaxations and nudged elastic bands for an interstitial's hops, then single points of the smaller cell in PET-OMat (89 atoms, at least 59 paths, minima and saddles relaxed again with 265 atoms): 5.3 h on 16 vCPUs (AMD EPYC).", "The learned potential PET-MAD, finite-difference Hessian to precondition DFT's steps, 4 runs (89 atoms): 65 s to 1.8 min each on 4 vCPUs (Intel Xeon), summing to 5.8 min.", "Together these used 88 vCPU-hours."]}}